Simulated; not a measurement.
{"formula": "AgMgZnF6", "space_group": "C2/c", "property": "lattice thermal conductivity", "of": {"temperature_K": 300}, "method": {"name": "the phonons' Boltzmann equation with three-phonon, four-phonon and isotope scattering but none by spins, and wave-like tunnelling between branches, on forces from r²SCAN", "program": "The DFT code, phono3py 4.13 and FourPhonon 1.3, with our own scripts for the force constants", "known_error": "In our test of r²SCAN near 300 K on 44 crystals that are bonded in three dimensions, it lay typically 13% above single crystals' measured values and 50% above polycrystals', and one in ten was off by a factor of 2. None of those was a metal or a magnet, or held hydrogen."}, "notes": ["Mg and Zn are ordered here on sites with like surroundings, over which a real sample may mix them at random. The conductivity is the ordered model's. Scattering by disorder is left out, so the disordered alloy's may be several times lower, above all where it mixes unlike masses.", "The conductivity is a mean over directions, for the perfect lattice as it is at 0 K, whether or not that survives to this temperature.", "The force constants were fitted to the forces in 40 randomly displaced supercells, with Born charges found by perturbation theory with PBEsol+U, on the crystal as relaxed in that, with a U of 5 eV on Ag.", "The forces are those of the antiferromagnetic state that was calculated, at 0 K. Heat that the spins carry is left out, and so is their scattering of phonons. That scattering would lower the lattice's part, above all where the spins are disordered. In our test at 300 K, MnF₂, MnO and MnTe, and NiO and Fe₂O₃ with a U, came out at 0.7 to 1.4 times their measured conductivities, but Cr₂O₃ at 3.4 times.", "The strongest bonds set the cubic forces' share, which says little of a loosely held atom.", "The carriers' medians are weighted by the heat that each mode carries, and that of the free path needn't be the product of the other two. These medians follow whichever modes still carry the heat, so more scattering can raise them.", "Branches are counted from the lowest at each wavevector.", "The phonons' mesh has 350 wavevectors, and a listed mode's share of the heat is that of all its equivalent wavevectors together. The modes nearest Γ also stand for the longer waves that the mesh misses, so their shares, and those of the lowest frequencies, depend on the mesh.", "Tunnelling between branches is in the conductivity, and is left out of the shares of the heat and of the medians.", "An element's sites are numbered in the order in which the structure lists them.", "The heat capacity and the diffusivity too are the vibrations' alone.", "Wavevectors q are in the reciprocal axes of the conventional cell.", "The remaining notes are on the crystal's structure and ground state.", "r²SCAN can choose the wrong magnetic order, or give one to a crystal that really has none."], "caution": "The crystal's structure or ground state is in some doubt; see the notes after the results.", "values": {"conductivity_W_per_m_K": 3.2, "conductivity_by_axis_W_per_m_K": {"a": 4.0, "b": 3.1, "c": 2.5}, "isotopically_pure_conductivity_W_per_m_K": 3.2, "conductivity_in_100_nm_grains_W_per_m_K": 2.6, "conductivity_by_axis_within_one_100_nm_grain_W_per_m_K": {"a": 3.3, "b": 2.5, "c": 2.1}, "frequency_below_which_heat_is_carried_in_100_nm_grains_cm-1": {"50%": 64, "90%": 179}, "percent_of_heat_by_the_lowest_three_branches_in_100_nm_grains": 60, "lattice_thermal_diffusivity_mm2_per_s": 1.1, "isochoric_heat_capacity_MJ_per_m3_K": 2.85, "heat_carriers": {"median_free_path_nm": 16, "median_speed_km_per_s": 2.2, "median_lifetime_ps": 6.8, "percent_of_heat_capacity_that_carries_half_the_heat": 1.2}, "frequency_below_which_heat_is_carried_cm-1": {"50%": 56, "90%": 154}, "percent_of_heat_by_frequency_cm-1": {"0 to 25": 10, "25 to 50": 31, "50 to 75": 27, "75 to 100": 12, "100 to 125": 6, "125 to 150": 3, "150 to 175": 2, "175 to 200": 1, "200 to 225": 1, "225 to 250": 1, "over 250": 5}, "percent_of_heat_by_branch": {"1": 25, "2": 23, "3": 20, "4": 6, "5": 4, "6": 2, "7 to 54": 20}, "modes_that_carry_the_most_heat": [{"branch": 3, "at": "q = (1/7, 0, 0)", "equivalent_wavevectors": 2, "frequency_cm-1": 50, "speed_km_per_s": 5.3, "lifetime_ps": 11, "percent_of_heat": 2.8}, {"branch": 1, "at": "q = (0, 1/5, 1/5)", "equivalent_wavevectors": 4, "frequency_cm-1": 21, "speed_km_per_s": 2.2, "lifetime_ps": 44, "percent_of_heat": 2.4}, {"branch": 3, "at": "q = (0, 1/5, 0)", "equivalent_wavevectors": 2, "frequency_cm-1": 36, "speed_km_per_s": 4.9, "lifetime_ps": 15, "percent_of_heat": 2.2}, {"branch": 3, "at": "q = (1/7, 1/5, 0)", "equivalent_wavevectors": 4, "frequency_cm-1": 61, "speed_km_per_s": 4.8, "lifetime_ps": 6.9, "percent_of_heat": 2.1}, {"branch": 2, "at": "q = (0, 1/5, 1/5)", "equivalent_wavevectors": 4, "frequency_cm-1": 27, "speed_km_per_s": 2.9, "lifetime_ps": 22, "percent_of_heat": 2.1}, {"branch": 3, "at": "q = (0, 0, 1/5)", "equivalent_wavevectors": 2, "frequency_cm-1": 30, "speed_km_per_s": 4.3, "lifetime_ps": 18, "percent_of_heat": 2.1}, {"branch": 1, "at": "q = (1/7, 1/5, 0)", "equivalent_wavevectors": 4, "frequency_cm-1": 26, "speed_km_per_s": 2.2, "lifetime_ps": 26, "percent_of_heat": 1.7}, {"branch": 2, "at": "q = (1/7, 0, 0)", "equivalent_wavevectors": 2, "frequency_cm-1": 24, "speed_km_per_s": 2.7, "lifetime_ps": 27, "percent_of_heat": 1.7}], "heat_capacity_weighted_anharmonic_linewidth_percent_of_frequency": 3.0, "cubic_forces_at_classical_thermal_displacements_percent_of_harmonic": 23, "four_phonon_percent_of_heat_carrying_phonons_scattering": 8, "tunnelling_percent_of_conductivity": 15}, "structure": {"cell": {"a": 5.16, "b": 9.247, "c": 9.407, "beta": 91.7}, "sites": [["Ag", "4a", 0, 0, 0], ["Mg", "4e", 0, 0.3504, 0.25], ["Zn", "4e", 0, 0.6827, 0.25], ["F", "8f", 0.1575, 0.4879, 0.8629], ["F", "8f", 0.1826, 0.1537, 0.869], ["F", "8f", 0.1876, 0.2019, 0.3577]], "relaxed_in": "r²SCAN", "starting_structure": "a calculated one from the Alexandria database"}, "ground_state": {"method": "r²SCAN", "program": "dft", "energy_above_hull_meV_per_atom": 47, "magnetic_order": "antiferromagnetic"}, "notes_on_the_results": {"notes": ["The conductivity would be 8% higher without four-phonon scattering, and unchanged in the relaxation-time approximation.", "Our own correction for the longest sound waves, which phono3py's mesh samples poorly, gives 12% of the conductivity.", "The grains' walls are taken to scatter every phonon. The conductivity in grains includes 0.49 W/(m K) of tunnelling, which was calculated again with the walls' scattering added to the modes' widths. The values by axis within one grain include tunnelling.", "Tunnelling isn't calculated again for the mean values without four-phonon scattering and with one isotope of each element, but is held at 0.48 W/(m K).", "By the fitted force constants, the lowest optical mode at Γ is 82 cm⁻¹, moving the atoms mostly along a, with 55% of its kinetic energy on F (23% on F3 and 18% on F1) and 37% on Zn; and the lowest mode of the waves that double the cell, at q = (0, 0, 1/2), is 40 cm⁻¹, with 41% of its kinetic energy on F (14% on F2 and 14% on F1), 26% on Ag and 25% on Zn. A mode can be low because its atoms are heavy, so these shares needn't show which atom is held most loosely.", "A separate calculation of its harmonic spectrum, by frozen waves, found no imaginary mode at its own wavevectors.", "The remaining notes are on the crystal's structure and ground state.", "The crystal's relaxation began in space group P-31c with 18 atoms in the primitive cell, and didn't keep that symmetry.", "Against the structure on which the magnetic orders were first compared, the lowest one's relaxation strains the crystal by up to 2.2% and shifts atoms by up to 0.24 Å.", "Without a U, the gap in r²SCAN of a compound with moments on an open d shell can be several times too narrow."]}, "run_times": {"this_property": ["Drawing of randomly displaced supercells: 3 s on 4 vCPUs (AMD EPYC).", "r²SCAN single point, 44 runs (spin-polarised): from 38 s (108 atoms, 2×2×2 k-mesh) to 2.4 min (180 atoms, 2×2×2 k-mesh) on 16 vCPUs (AMD EPYC), summing to 51 min.", "PBEsol+U single point, 2 runs (36 atoms, 24 k-points, spin-polarised): 21 s each on 4 vCPUs (AMD EPYC).", "PBEsol+U single point (36 atoms, 90 k-points, spin-polarised): 19 s on 16 vCPUs (AMD EPYC).", "PBEsol+U search for the lowest filling of the orbitals (36 atoms, 6 k-points, spin-polarised, light settings): 20 s on 4 vCPUs (AMD EPYC).", "PBEsol+U relaxation (36 atoms, 24 k-points, spin-polarised, 7 steps): 21 s on 16 vCPUs (AMD EPYC).", "PBEsol+U single point with band energies, 2 runs (36 atoms, 90 k-points, spin-polarised): 23 s (bands at 10 k-points) and 29 s (bands at 47 k-points) on 16 vCPUs (AMD EPYC).", "PBEsol+U DFPT permittivity and Born charges with their ground state (36 atoms, 54 k-points, further k-points of its own for the field's response, spin-polarised): 2.3 min on 16 vCPUs (AMD EPYC).", "phono3py and FourPhonon, phonon Boltzmann transport with three-phonon scattering and randomly sampled four-phonon processes, after a fit of force constants to given forces (18 atoms, 350 three-phonon q-points): 4.9 min on 16 vCPUs (AMD EPYC).", "Together these used 16 vCPU-hours."]}}